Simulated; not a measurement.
{"material": "amorphous SiO₂/largely crystalline HfO₂ with an oxide layer of 50% Sc and 50% Te", "family": "dipole layers between amorphous silica and largely crystalline hafnia", "design": {"dopant": "Sc", "codopant": "Te", "share": 50}, "added_cations_1e14_per_cm2": {"Sc": 3.63, "Te": 3.63}, "method": "Learned potentials made this structure. NEP89 quenched the two films, and PET-MAD relaxed them, and then, with every mass set to 25 u, melted the middle of the stack at 5000 K, held it at 3200 K for 4.5 ps, cooled it to 1400 K in 9 ps and then to 100 K, and relaxed it. r²SCAN at 500 eV (PAW, Γ point, dipole correction) then relaxed it for up to 12 steps, towards 0.12 eV/Å. Atoms tagged 0 stayed where the potentials put them, and those tagged 2 moved as one body. The undoped stacks' and crystalline oxides' values were calculated beforehand in the DFT code, with the same PAW files. A threshold shift is the vacuum step of a blank, which is the same stack with a layer of HfO₂, less this stack's.", "check_against_measurements": "This method missed its check: for six elements, differences between mean shifts were 0.32 V off, where 0.25 was allowed and predicting no change gives 0.44. That supports a large change's direction, and not its size. The other quantities are unchecked. Measured with Sc alone, in other stacks: −0.05 V for a whole film of its oxide, with fixed charge taken out (Adachi et al., ECS Transactions 11(4), 157, 2007). No measured shift was compared for Te.", "limits": "There is no silicon channel, gate metal or fixed charge, and the layer was put at the interface by hand. The potentials have no explicit long-range electrostatics. PET-MAD's energies favour large dipoles more than r²SCAN's do, so it probably exaggerates differences between layers. The slab's free faces can set its gap. The melt's height is fixed by an assumed volume for each oxide, which the added thickness mostly repeats.", "note": "This is one small glass. Its step scatters from glass to glass by 0.6 to 1.2 V, depending on the layer, so only the mean of many is a prediction. A state's shares are as the DFT code divides it among the atoms, and another division would give other shares.", "zero_of_the_shifts": "The blank only adds HfO₂ to HfO₂, which should shift nothing, yet its vacuum step lies 0.26 ± 0.05 V from that of the stack with no layer, for an unknown cause. So the zero of these shifts is unsure by about that much, and those from the blank were mostly more negative than the measured ones.", "threshold_shift_of_all_cells_V": {"mean": -0.511, "standard_error": 0.065, "cells": 126, "mean_from_the_stack_with_no_layer": -0.248}, "r2SCAN": {"vacuum_step_hafnia_less_silica_eV": -1.643, "slab_gap_eV": 4.145, "highest_filled_state_shares": {"Si": 0.02, "O": 0.9, "Hf": 0.01, "Te": 0.04, "Sc": 0.03}, "lowest_empty_state_shares": {"Si": 0.01, "O": 0.38, "Hf": 0.26, "Te": 0.18, "Sc": 0.17}, "threshold_shift_V": 0.377, "largest_force_left_eV_per_angstrom": 0.058, "dopants": {"Sc": {"effective_coordination_number": 4.51, "oxygen_bond_angstrom": 2.039, "share_of_its_oxygens_on_Si": 0.42, "share_of_its_oxygens_on_Hf": 0.58}, "Te": {"effective_coordination_number": 3.23, "oxygen_bond_angstrom": 1.911, "share_of_its_oxygens_on_Si": 0.23, "share_of_its_oxygens_on_Hf": 0.54}}, "Si_O_Si_bridges": 41, "oxygens_on_one_Si": 14, "O_O_bonds": 0}, "structure_from_the_learned_potentials": {"cell_angstrom": [10.5, 10.5, 29.0], "elements": "Si O Si O O O O O O Si O O Si O O O Si O O O Si O O O Si O O O O O Si O Si Si Si Si Si Si O O O O O Si Si O O O Si O O Si O Si Si O O Si O Si O O O O Si O O O O O Si O O O O Hf O O O O Hf O O Hf O Hf Hf O O O O O Hf O Hf O Hf O Hf Hf Hf O Hf O Hf O Hf O Hf O O Hf O O Hf O Hf O O O O O O Hf Hf Hf Hf O O O O Hf O O O O O O O O O Hf O O O O O O Te Te Sc O O O Sc Te Sc O O O O Te O O Sc O", "tags": "1101011001111011100000001111101011110001110010010010100110011011100100011222211212221212111121121112121222112221121122111211122112222222111122121111111111111111111111", "positions_angstrom": [[0.31, 4.332, 15.811], [8.439, 2.523, 12.93], [9.562, 9.841, 6.331], [9.036, 0.623, 14.947], [8.583, 8.67, 5.723], [7.547, 9.161, 15.847], [0.729, 1.536, 11.665], [3.155, 3.699, 7.886], [9.185, 4.072, 5.626], [3.076, 6.89, 10.72], [1.261, 10.275, 9.719], [1.655, 9.627, 12.324], [7.151, 7.776, 9.596], [2.905, 9.26, 7.619], [3.817, 10.012, 9.927], [5.792, 3.702, 9.618], [2.512, 9.372, 9.207], [1.441, 1.63, 7.322], [7.373, 2.01, 5.806], [2.531, 6.176, 7.336], [7.741, 3.559, 6.257], [5.068, 5.57, 7.616], [2.299, 7.861, 5.395], [6.284, 1.317, 8.077], [0.726, 0.008, 11.245], [9.71, 9.981, 11.38], [8.395, 7.876, 10.659], [0.138, 4.152, 11.505], [5.892, 2.138, 12.309], [8.574, 0.166, 7.348], [5.392, 0.863, 13.187], [7.752, 3.458, 7.913], [4.875, 9.261, 10.88], [6.827, 2.602, 8.962], [6.147, 4.941, 10.668], [7.35, 2.614, 11.754], [7.122, 0.737, 6.821], [2.515, 6.272, 5.718], [0.587, 4.054, 7.341], [4.322, 7.797, 11.265], [7.479, 4.257, 11.439], [3.522, 5.669, 9.726], [2.121, 0.061, 5.418], [1.067, 1.28, 5.753], [9.045, 8.626, 11.939], [4.037, 5.784, 5.241], [10.129, 0.573, 5.418], [2.191, 7.888, 9.795], [3.575, 5.255, 8.17], [0.416, 9.106, 6.843], [8.106, 9.109, 13.196], [7.108, 8.424, 6.422], [9.576, 3.674, 16.727], [5.492, 5.781, 6.055], [1.964, 9.177, 6.293], [6.223, 9.02, 10.044], [5.134, 10.108, 12.221], [1.657, 3.068, 8.058], [7.347, 8.009, 7.981], [1.248, 3.021, 11.218], [10.268, 7.618, 12.434], [6.373, 9.893, 6.262], [6.578, 6.28, 9.867], [2.376, 6.32, 12.045], [7.851, 10.032, 14.526], [0.985, 2.749, 5.044], [1.237, 5.369, 5.17], [7.596, 1.97, 10.273], [6.233, 7.219, 5.789], [6.572, 4.59, 5.729], [0.334, 4.105, 5.741], [6.597, 0.519, 14.217], [1.757, 0.64, 15.514], [2.364, 8.217, 22.136], [0.601, 3.284, 23.951], [4.113, 7.104, 22.423], [5.859, 5.697, 21.937], [4.114, 5.345, 18.076], [3.886, 1.65, 20.302], [7.617, 0.477, 23.888], [6.035, 0.387, 19.831], [4.109, 3.288, 23.949], [0.608, 0.475, 23.894], [4.107, 1.853, 22.424], [0.9, 5.814, 15.608], [0.613, 7.101, 22.429], [9.037, 5.59, 19.848], [7.605, 3.287, 23.947], [5.906, 7.63, 18.153], [5.891, 2.091, 18.818], [0.597, 6.629, 20.301], [2.263, 9.049, 18.268], [9.355, 4.436, 23.524], [3.539, 7.488, 16.158], [5.752, 5.984, 19.615], [2.351, 0.44, 21.939], [9.418, 0.211, 19.714], [4.364, 10.283, 16.481], [0.651, 2.742, 18.385], [2.355, 4.436, 23.524], [4.151, 8.66, 17.599], [5.857, 2.968, 22.129], [2.882, 5.653, 16.378], [4.106, 5.728, 23.89], [0.603, 1.85, 22.422], [4.119, 8.536, 23.951], [7.837, 8.124, 17.522], [7.713, 6.491, 16.261], [5.858, 4.438, 23.518], [7.613, 8.536, 23.949], [5.864, 8.22, 22.127], [8.413, 2.681, 15.166], [2.13, 3.744, 19.425], [9.356, 5.696, 21.943], [2.574, 5.654, 19.799], [3.661, 4.814, 14.803], [9.366, 9.689, 23.52], [9.366, 8.218, 22.136], [4.513, 4.315, 20.249], [0.624, 1.508, 20.228], [4.382, 9.835, 19.397], [0.618, 8.533, 23.956], [7.49, 6.888, 20.349], [2.336, 0.108, 19.748], [0.569, 7.922, 18.648], [7.608, 1.852, 22.418], [5.866, 9.686, 23.519], [7.266, 4.687, 19.083], [7.569, 9.735, 19.107], [5.86, 0.444, 21.937], [7.604, 5.729, 23.896], [7.613, 7.104, 22.423], [4.11, 0.477, 23.892], [2.354, 2.964, 22.139], [9.362, 0.443, 21.933], [2.349, 5.692, 21.941], [9.293, 6.864, 18.344], [2.208, 1.302, 18.164], [4.05, 6.979, 20.288], [9.711, 1.294, 18.028], [0.607, 5.725, 23.901], [2.364, 9.686, 23.524], [7.86, 1.56, 20.258], [9.355, 2.971, 22.131], [9.788, 9.192, 17.628], [4.054, 1.189, 14.044], [10.204, 3.755, 14.407], [9.75, 3.821, 19.35], [1.26, 8.139, 13.504], [6.894, 6.06, 14.619], [9.257, 4.527, 12.726], [8.345, 6.24, 13.458], [0.207, 8.937, 14.834], [0.518, 9.445, 20.04], [7.899, 2.846, 18.426], [3.432, 1.329, 15.886], [3.481, 4.762, 12.836], [2.621, 3.277, 11.987], [1.4, 2.914, 9.607], [5.155, 5.162, 11.884], [7.359, 2.228, 16.68], [4.076, 3.038, 18.906], [1.776, 6.403, 18.116], [1.566, 3.642, 16.668], [0.008, 10.389, 16.151], [7.17, 4.194, 14.691]]}, "structure_after_r2SCAN": {"cell_angstrom": [10.5, 10.5, 29.0], "elements": "Si O Si O O O O O O Si O O Si O O O Si O O O Si O O O Si O O O O O Si O Si Si Si Si Si Si O O O O O Si Si O O O Si O O Si O Si Si O O Si O Si O O O O Si O O O O O Si O O O O Hf O O O O Hf O O Hf O Hf Hf O O O O O Hf O Hf O Hf O Hf Hf Hf O Hf O Hf O Hf O Hf O O Hf O O Hf O Hf O O O O O O Hf Hf Hf Hf O O O O Hf O O O O O O O O O Hf O O O O O O Te Te Sc O O O Sc Te Sc O O O O Te O O Sc O", "tags": "1101011001111011100000001111101011110001110010010010100110011011100100011222211212221212111121121112121222112221121122111211122112222222111122121111111111111111111111", "positions_angstrom": [[0.47, 4.207, 15.538], [8.554, 2.415, 12.766], [9.562, 9.841, 6.331], [9.15, 0.529, 14.813], [8.583, 8.67, 5.723], [7.579, 9.123, 15.717], [0.67, 1.549, 11.665], [3.155, 3.699, 7.886], [9.185, 4.072, 5.626], [3.105, 6.886, 10.709], [1.376, 10.33, 9.742], [1.67, 9.676, 12.359], [7.235, 7.729, 9.58], [2.905, 9.26, 7.619], [3.934, 9.969, 9.878], [5.799, 3.663, 9.602], [2.578, 9.383, 9.213], [1.441, 1.63, 7.322], [7.373, 2.01, 5.806], [2.531, 6.176, 7.336], [7.741, 3.559, 6.257], [5.068, 5.57, 7.616], [2.299, 7.861, 5.395], [6.284, 1.317, 8.077], [0.761, 0.022, 11.241], [9.776, 9.91, 11.294], [8.53, 7.781, 10.572], [0.166, 4.193, 11.399], [5.974, 2.098, 12.178], [8.574, 0.166, 7.348], [5.487, 0.843, 13.081], [7.752, 3.458, 7.913], [4.962, 9.21, 10.853], [6.838, 2.586, 8.931], [6.219, 4.903, 10.616], [7.442, 2.545, 11.637], [7.122, 0.737, 6.821], [2.515, 6.272, 5.718], [0.587, 4.054, 7.341], [4.377, 7.759, 11.231], [7.557, 4.19, 11.332], [3.528, 5.65, 9.729], [2.121, 0.061, 5.418], [1.067, 1.28, 5.753], [9.138, 8.545, 11.865], [4.037, 5.784, 5.241], [10.129, 0.573, 5.418], [2.223, 7.908, 9.814], [3.575, 5.255, 8.17], [0.416, 9.106, 6.843], [8.171, 9.06, 13.089], [7.108, 8.424, 6.422], [9.76, 3.563, 16.494], [5.492, 5.781, 6.055], [1.964, 9.177, 6.293], [6.349, 8.969, 10.1], [5.215, 10.04, 12.199], [1.657, 3.068, 8.058], [7.347, 8.009, 7.981], [1.232, 3.005, 11.187], [10.388, 7.597, 12.402], [6.373, 9.893, 6.262], [6.64, 6.24, 9.82], [2.443, 6.288, 12.04], [7.927, 9.987, 14.404], [0.985, 2.749, 5.044], [1.237, 5.369, 5.17], [7.678, 1.919, 10.166], [6.233, 7.219, 5.789], [6.572, 4.59, 5.729], [0.334, 4.105, 5.741], [6.713, 0.529, 14.1], [1.805, 0.526, 15.176], [2.437, 8.025, 21.822], [0.674, 3.092, 23.637], [4.186, 6.912, 22.109], [5.931, 5.505, 21.623], [4.232, 5.189, 17.798], [3.929, 1.49, 19.98], [7.69, 0.285, 23.574], [6.099, 0.211, 19.54], [4.182, 3.096, 23.636], [0.68, 0.283, 23.58], [4.179, 1.661, 22.111], [1.071, 5.68, 15.295], [0.686, 6.909, 22.116], [9.113, 5.444, 19.532], [7.678, 3.094, 23.633], [5.957, 7.483, 17.868], [5.955, 1.943, 18.559], [0.675, 6.45, 19.993], [2.318, 8.907, 17.926], [9.428, 4.244, 23.21], [3.66, 7.354, 15.849], [5.827, 5.837, 19.294], [2.424, 0.248, 21.626], [9.498, 0.017, 19.389], [4.385, 10.188, 16.2], [0.704, 2.628, 18.095], [2.428, 4.244, 23.211], [4.22, 8.55, 17.288], [5.93, 2.776, 21.816], [3.025, 5.524, 16.12], [4.178, 5.535, 23.577], [0.676, 1.658, 22.108], [4.192, 8.344, 23.637], [7.9, 7.982, 17.303], [7.771, 6.422, 15.956], [5.931, 4.245, 23.205], [7.685, 8.344, 23.635], [5.936, 8.028, 21.814], [8.55, 2.59, 14.927], [2.208, 3.574, 19.126], [9.429, 5.504, 21.63], [2.653, 5.477, 19.507], [3.897, 4.624, 14.645], [9.439, 9.497, 23.206], [9.439, 8.026, 21.822], [4.59, 4.143, 19.949], [0.683, 1.336, 19.911], [4.435, 9.681, 19.094], [0.69, 8.341, 23.643], [7.574, 6.75, 20.02], [2.382, -0.059, 19.438], [0.656, 7.764, 18.378], [7.681, 1.66, 22.104], [5.938, 9.494, 23.206], [7.344, 4.549, 18.785], [7.596, 9.554, 18.854], [5.933, 0.252, 21.623], [7.677, 5.537, 23.583], [7.686, 6.911, 22.11], [4.182, 0.285, 23.579], [2.427, 2.772, 21.825], [9.434, 0.251, 21.619], [2.422, 5.5, 21.627], [9.405, 6.701, 18.014], [2.167, 1.099, 17.822], [4.123, 6.804, 19.991], [9.738, 1.187, 17.732], [0.68, 5.533, 23.588], [2.437, 9.494, 23.211], [7.929, 1.363, 19.955], [9.428, 2.779, 21.817], [9.821, 9.13, 17.545], [4.141, 1.218, 13.882], [10.319, 3.652, 14.16], [9.804, 3.659, 19.102], [1.356, 8.135, 13.476], [6.921, 5.989, 14.347], [9.269, 4.546, 12.602], [8.309, 6.307, 13.155], [0.254, 8.752, 14.865], [0.631, 9.265, 19.796], [7.954, 2.692, 18.19], [3.43, 1.247, 15.666], [3.559, 4.688, 12.716], [2.62, 3.225, 11.936], [1.397, 2.867, 9.591], [5.264, 5.148, 11.855], [7.4, 2.264, 16.408], [4.174, 2.877, 18.611], [1.884, 6.255, 17.827], [1.715, 3.509, 16.394], [0.119, 10.328, 16.045], [7.431, 4.177, 14.339]]}, "run_times": ["melt and quench of 2 cells with the learned potential PET-MAD, 64 runs (166 atoms): 2,055 to 4,814 s each on 4 vCPUs (AMD EPYC, Intel Xeon).", "r²SCAN relaxation, 128 runs (166 atoms): 116 to 928 s each on 16 vCPUs (AMD EPYC, Intel Xeon).", "HSE06 single point, 4 runs (166 atoms): 445 to 542 s each on 16 vCPUs (AMD EPYC)."]}